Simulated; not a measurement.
{"formula": "La3ONS2", "space_group": "C2/m", "property": "phonon spectrum", "method": {"name": "harmonic phonons by finite displacements in r²SCAN", "program": "The DFT code for the forces and phonopy 4.13 for the interpolation, with our own scripts for the force constants and sums", "known_error": "In our tests of r²SCAN on insulators without moments, the highest optical frequency at Γ, without any longitudinal shift, was typically 1.3% from the measured one (91 crystals) and the entropy at 298 K 1.2% (62), with nine in ten within about 6 and 4%, but one soft polar mode was 30% too low."}, "notes": ["The force constants are from frozen waves at 6 distinct wavevectors, on a superlattice that is at least 8 Å across.", "The LO–TO splitting is from Born charges and ε∞ found by perturbation theory with r²SCAN.", "The optical frequencies at Γ are without the shift of the longitudinal modes.", "On a superlattice under 10 Å across the displacements may be off by 5% or more, since it has few of the long waves on which they rest.", "The sums over the modes are given whether or not the crystal survives to each temperature, and leave out anharmonicity and thermal expansion.", "An instability between the calculated wavevectors could be missed, as could a weak one to a uniform strain.", "The Debye temperature is that of a Debye spectrum with the same mean frequency, and can lie far from the usual one, which rests on the sound waves.", "The dispersion's lines are in the reciprocal axes of the conventional cell, and run from Γ up to the wave that doubles the primitive cell. A point with * is interpolated, which is least sure for the lowest branches, and can make a real mode imaginary. At ζ = 0 the longitudinal modes have their shift for that direction. On a superlattice under 10 Å across, a low mode with * can be off by half or more, as one was in our test of HfVGe.", "Wavevectors q are in the reciprocal axes of the conventional cell.", "The remaining notes are on the crystal's structure and ground state.", "The gap in r²SCAN is typically 20 to 30% too narrow, by our tests."], "structure": {"cell": {"a": 15.88, "b": 4.091, "c": 10.07, "beta": 97.78}, "sites": [["La", "4i", 0.0447, 0, 0.2696], ["La", "4i", 0.2014, 0, 0.6706], ["La", "4i", 0.3854, 0, 0.0481], ["O", "4i", 0.4663, 0, 0.8565], ["N", "4i", 0.1013, 0, 0.8105], ["S", "4i", 0.2108, 0, 0.1552], ["S", "4i", 0.369, 0, 0.5235]], "relaxed_in": "r²SCAN", "starting_structure": "a calculated one, made by putting other elements into a structure from the Materials Project or the Crystallography Open Database and relaxing it with the learned potential PET-OMat"}, "values": {"has_imaginary_modes": false, "highest_frequency_cm-1": 599, "optical_frequencies_at_gamma_cm-1": [63, 71, 78, 86, 87, 91, 98, 107, 110, 114, 124, 137, 149, 150, 181, 182, 184, 190, 191, 196, 205, 206, 207, 214, 219, 229, 242, 263, 289, 315, 328, 347, 351, 356, 378, 451, 487, 531, 533], "highest_longitudinal_frequency_at_gamma_cm-1": 598, "frequencies_at_zone_boundary_cm-1": {"q = (0, 0, 1/2)": [24, 43, 52, 56, 70, 78, 81, 88, 90, 95, 104, 108, 117, 121, 122, 138, 164, 180, 182, 184, 193, 197, 200, 204, 204, 209, 216, 223, 239, 263, 284, 289, 312, 328, 348, 350, 359, 407, 488, 491, 538, 538], "q = (1, 0, 0)": [52, 55, 57, 58, 72, 83, 87, 91, 96, 97, 99, 112, 115, 115, 126, 144, 154, 180, 180, 183, 186, 188, 195, 206, 209, 213, 214, 229, 242, 263, 283, 290, 314, 332, 347, 350, 352, 387, 479, 490, 550, 584], "q = (1, 0, 1/2)": [54, 55, 60, 60, 66, 69, 84, 86, 98, 103, 111, 113, 116, 117, 126, 136, 162, 175, 180, 184, 186, 190, 201, 204, 210, 212, 215, 216, 237, 264, 290, 292, 312, 332, 347, 350, 357, 396, 470, 490, 536, 590], "q = (1/2, 1/2, 1/2)": [74, 77, 88, 98, 100, 101, 107, 115, 118, 121, 124, 124, 126, 128, 145, 147, 175, 179, 182, 193, 196, 198, 210, 211, 217, 217, 220, 221, 230, 235, 263, 305, 314, 321, 331, 361, 380, 384, 467, 481, 520, 527], "q = (1/2, 1/2, 0)": [75, 76, 89, 97, 97, 99, 108, 111, 115, 121, 122, 125, 126, 129, 151, 154, 175, 178, 179, 192, 196, 198, 210, 211, 216, 219, 220, 221, 231, 233, 263, 302, 314, 321, 331, 362, 379, 385, 467, 481, 520, 527]}, "dispersion_cm-1": {"(ζ, 0, 0)": {"ζ = 0": [0, 0, 0, 63, 71, 78, 86, 87, 98, 99, 108, 110, 114, 124, 141, 150, 150, 181, 182, 184, 190, 192, 196, 205, 206, 207, 219, 229, 236, 263, 280, 289, 315, 328, 347, 351, 356, 396, 480, 487, 531, 593], "ζ = 1/2*": [24, 30, 51, 71, 72, 73, 84, 88, 90, 100, 111, 111, 114, 117, 136, 148, 151, 179, 181, 185, 186, 192, 195, 206, 208, 210, 215, 228, 240, 263, 282, 290, 314, 330, 347, 350, 354, 391, 477, 490, 540, 590], "ζ = 1": [52, 55, 57, 58, 72, 83, 87, 91, 96, 97, 99, 112, 115, 115, 126, 144, 154, 180, 180, 183, 186, 188, 195, 206, 209, 213, 214, 229, 242, 263, 283, 290, 314, 332, 347, 350, 352, 387, 479, 490, 550, 584]}, "(0, ζ, 0)": {"ζ = 0": [0, 0, 0, 63, 71, 78, 86, 88, 91, 98, 107, 110, 114, 124, 137, 149, 150, 181, 184, 190, 191, 196, 197, 205, 207, 214, 219, 226, 229, 242, 263, 315, 328, 343, 351, 356, 378, 441, 451, 487, 531, 533], "ζ = 1/2*": [76, 76, 90, 96, 97, 99, 107, 114, 115, 117, 122, 126, 126, 130, 149, 155, 175, 178, 180, 191, 195, 198, 211, 211, 216, 219, 220, 222, 232, 232, 263, 302, 315, 320, 331, 362, 379, 386, 467, 481, 520, 527], "ζ = 1": [52, 55, 57, 58, 72, 83, 87, 91, 96, 97, 99, 112, 115, 115, 126, 144, 154, 180, 180, 183, 186, 188, 195, 206, 209, 213, 214, 229, 242, 263, 283, 290, 314, 332, 347, 350, 352, 387, 479, 490, 550, 584]}, "(0, 0, ζ)": {"ζ = 0": [0, 0, 0, 63, 71, 78, 86, 87, 94, 98, 107, 110, 114, 124, 139, 150, 153, 181, 182, 184, 190, 191, 199, 205, 206, 207, 219, 229, 234, 263, 284, 289, 315, 328, 347, 351, 356, 409, 487, 494, 531, 544], "ζ = 1/4*": [16, 25, 40, 61, 64, 78, 86, 87, 88, 104, 109, 110, 115, 116, 133, 141, 160, 181, 182, 184, 191, 196, 199, 204, 205, 208, 217, 225, 237, 263, 284, 289, 313, 328, 347, 351, 357, 408, 487, 492, 533, 542], "ζ = 1/2": [24, 43, 52, 56, 70, 78, 81, 88, 90, 95, 104, 108, 117, 121, 122, 138, 164, 180, 182, 184, 193, 197, 200, 204, 204, 209, 216, 223, 239, 263, 284, 289, 312, 328, 348, 350, 359, 407, 488, 491, 538, 538]}}, "density_of_states": {"bin_width_cm-1": 40, "percent_of_modes": [1, 8, 19, 12, 13, 18, 2, 6, 6, 4, 2, 4, 2, 4, 1]}, "mean_frequency_cm-1": 219, "mean_frequency_by_element_cm-1": {"La": 129, "O": 340, "N": 412, "S": 197}, "debye_temperature_of_the_mean_frequency_K": 420, "widest_gap_cm-1": 7, "branch_groups": [{"branches": 40, "range_cm-1": [0, 510], "kinetic_energy_percent": {"La": 45, "S": 30, "O": 14, "N": 11}}, {"branches": 2, "range_cm-1": [517, 599], "kinetic_energy_percent": {"N": 83, "O": 12}}], "zero_point_energy_meV_per_atom": 40.7, "vibrational_free_energy_meV_per_atom": {"50 K": 40, "100 K": 37, "200 K": 21, "298 K": -4, "600 K": -124, "1000 K": -342}, "vibrational_entropy_J_per_K_mol_atoms": {"50 K": 2.7, "100 K": 9.3, "200 K": 20.9, "298 K": 29.3, "600 K": 45.7, "1000 K": 58.2}, "isochoric_heat_capacity_J_per_K_mol_atoms": {"50 K": 5.8, "100 K": 13.2, "200 K": 19.9, "298 K": 22.3, "600 K": 24.2, "1000 K": 24.7}, "isochoric_specific_heat_at_298_K_J_per_g_K": 0.305, "mean_on_site_force_constant_N_per_m": {"La": 167, "O": 116, "N": 150, "S": 80}, "rms_displacement_along_one_axis_at_298_K_Å": {"La": 0.077, "O": 0.089, "N": 0.087, "S": 0.099}, "rms_displacement_along_one_axis_at_0_K_Å": {"La": 0.034, "O": 0.059, "N": 0.058, "S": 0.055}, "rms_displacement_by_axis_at_298_K_Å": {"La": {"a": 0.079, "b": 0.074, "c": 0.079}, "O": {"a": 0.087, "b": 0.087, "c": 0.092}, "N": {"a": 0.083, "b": 0.085, "c": 0.092}, "S": {"a": 0.112, "b": 0.088, "c": 0.099}}}, "ground_state": {"method": "r²SCAN", "program": "dft", "energy_above_hull_meV_per_atom": 4, "magnetic_order": "none"}, "notes_on_the_results": {"notes": ["The zone's boundary is listed only where a wave doubles the cell. The softest mode there has 85% of its kinetic energy on La, and moves the atoms mostly along a."]}, "run_times": {"this_property": ["r²SCAN single point (14 atoms, 80 k-points): 28 s on 4 vCPUs (AMD EPYC).", "r²SCAN single point, 117 runs: from 10 s (14 atoms, 80 k-points) to 40 s (28 atoms, 40 k-points) on 16 vCPUs (AMD EPYC), summing to 48 min.", "r²SCAN DFPT permittivity and Born charges with their ground state (14 atoms, 60 k-points, further k-points of its own for the field's response): 32 s on 16 vCPUs (AMD EPYC).", "phonopy, phonon spectrum and thermal properties from given force constants (14 atoms): 4 s on 4 vCPUs (AMD EPYC).", "phonopy, phonon density of states from given force constants (14 atoms): 3 s on 4 vCPUs (AMD EPYC).", "phonopy, phonon dispersion from given force constants (14 atoms): 2 s on 4 vCPUs (AMD EPYC).", "Together these used 13 vCPU-hours."]}}